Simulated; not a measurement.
{"formula": "Mg3ZnS4", "space_group": "P-43m", "property": "point defect", "of": {"defect": "Li on Zn's site"}, "method": {"name": "r²SCAN supercell at one k-point, searched from several starting structures in PBEsol, corrected for its size, and set against HSE06's band edges", "program": "VASP 6.6.1, with our DFT code for the band edges and the permittivity, and pydefect 0.10.1 for the correction", "known_error": "Twenty-four acceptors' levels were 0.26 eV from measured ones on average, and mostly too deep, and localised holes were up to 0.8 eV too deep; formation energies were 0.5 eV off for Schottky and Frenkel pairs, nearly all in halides, and a like calculation of neutral oxygen vacancies was 0.8 eV off."}, "notes": ["This Li has no valence electron left to give once the defect's charge is −1, so at +1 the further holes are on the host's atoms. Only the nearest neighbours are listed, so longer bonds may be left out. HSE06 often makes so wide a gap too narrow, by a few tenths of an eV or, in the widest, by over 2 eV, so levels may lie further from one edge or both than is given, and one just inside the true gap may be missed. The edges' error also passes into the formation energies of charged states, and of those with a shallow or localised carrier.", "The remaining notes are on the crystal's structure and ground state.", "The gap in r²SCAN is typically 20 to 30% too narrow, by our tests."], "caution": "Some of these results are doubtful; see the notes after them.", "structure": {"cell": {"a": 5.594}, "sites": [["Mg", "3c", 0, 0.5, 0.5], ["Zn", "1a", 0, 0, 0], ["S", "4e", 0.2437, 0.2437, 0.2437]], "relaxed_in": "r²SCAN", "starting_structure": "a calculated one from the Alexandria database"}, "values": {"host_band_gap_eV": 4.1, "stable_charges": [1, 0, -1], "transition_levels": [{"charges": "+1/0", "above_valence_band_eV": null, "below_conduction_band_eV": null}, {"charges": "0/-1", "above_valence_band_eV": 1.07, "below_conduction_band_eV": 3.03, "kind": "hole localised at the defect"}], "formation_energy_with_fermi_level_at_valence_band_top_eV": {"+1": 1.11, "0": 1.13, "-1": 2.2}, "formation_energy_with_fermi_level_in_mid_gap_eV": 0.15, "growth_for_these_energies": {"favours_the_defect": "most", "chemical_potentials_from_elements_at_0_K_eV": {"Li": -2.27, "Zn": -1.96}, "in_equilibrium_with": ["the phases into which the crystal would decompose, in its place", "elemental S", "solid ZnS from the Materials Project", "solid Li₂S from the Materials Project"]}, "unpaired_electrons": {"+1": 0, "0": 1, "-1": 0}, "capture_of_a_carrier": {"charge_before": 0, "captures": "electron", "zero_phonon_line_eV": 3.03, "relaxation_energy_eV": 0.86, "mean_phonon_energy_meV": 31, "huang_rhys_factor": 27.8, "classical_barrier_to_nonradiative_capture_eV": 1.37, "emission_peak_if_radiative_eV": 2.17, "emission_width_at_300_K_eV": 0.52}}, "ground_state": {"method": "r²SCAN", "program": "our DFT code", "energy_above_hull_meV_per_atom": 35, "magnetic_order": "none"}, "notes_on_the_results": {"notes": ["Charges from +3 to −1 were calculated, in a supercell of 48 atoms whose images lie 9.7 Å apart. There, at one mean-value k-point, away from Γ, VASP relaxed 15 defect structures with PBEsol, and then, with r²SCAN, the best at each charge that the defect held. A relaxation stops, often at its first step in the second functional, once it is predicted to gain under 4 meV more in the first or 8 meV in the second, and that gain is counted. One that runs out of steps may have up to 50 meV left. The size correction (after Kumagai and Oba) uses a static permittivity of 6.8.", "Aligned by the mean electrostatic potential, HSE06's valence-band top lies 0.45 eV below r²SCAN's, and its conduction-band bottom 0.08 eV above r²SCAN's, whose gap is 3.57 eV with the supercell's settings. Unless it is said below, a deep level stays put while those edges move, so its depth changes by that edge's shift.", "The level (+1/0) isn't settled, since if the localised hole comes out too deep, it comes out too near the valence band. The crossing (+1/−1) doesn't depend on that, and lies 0.55 eV above the valence-band top. At the level (0/−1) the hole is localised on a single S (one with 1 Li and 3 Mg neighbours). Its energy is taken from the orbital that it empties, in the distorted cell with that orbital filled, since r²SCAN would spread it out, and moves with the valence-band top from r²SCAN to HSE06.", "At a charge of −1, it has 4 S at 2.45 Å, where Zn had 4 S at 2.36 Å. At a charge of +1, it has 4 S at 2.33 to 2.46 Å, where Zn had 4 S at 2.36 Å, and lies 0.5 Å off the site, and 2 S atoms have moved 0.9 Å off their sites, and two S have formed a bond of 2.14 Å. At a charge of 0 the defect has the localised hole. 78% of its orbital is on one S. The S's 3 bonds to Mg, of 2.39 Å, lengthen by 0.09 Å, and its bond to Li, of 2.45 Å, lengthens by 0.76 Å. The S moves 0.43 Å relative to those neighbours.", "These energies put the crystal 35 meV per atom above its competing phases of other formulas, so it is taken as level with them, which narrows the chemical potentials' range or fixes them.", "At a charge of 0 the defect can capture an electron from the conduction-band bottom, which frees 3.03 eV. The atoms then move, by 3.0 amu^½ Å in mass-weighted distance, and give 0.86 eV to phonons, so the emission peaks at 2.17 eV. Of that relaxation, 0.19 eV is the correction for the cell's size, mostly for the ions' polarisation beyond it. The motion and its forces are only those within the cell. By the forces that set off that motion, the phonons' mean energy is 31 meV, and so the Huang–Rhys factor is 28. That makes the band 0.38 eV wide at half its height in the cold, and 0.52 eV at 300 K. The two states' parabolas cross 1.4 eV up, which is the classical barrier to capture without light. Any error in HSE06's gap passes into these energies. Stiff modes rule the phonons' mean energy, so the Huang–Rhys factor is a lower bound. In our tests in GaN, this method's emission peaks were 0.15 to 0.9 eV too low.", "These numbers aren't settled, and are only for information. Counted from the valence-band top, the runs put the level (+1/0) at 0.02 eV.", "With the Fermi level less than 1.90 eV below the conduction-band bottom its energy is below zero, so it would form until it had pushed the Fermi level back."]}, "run_times": {"this_property": ["Our DFT code, r²SCAN single point (8 atoms, 54 k-points): 2 s on 4 vCPUs (AMD EPYC 9R45).", "Our DFT code, HSE06 single point (8 atoms, 32 k-points): 11 s on 16 vCPUs (AMD EPYC).", "Our DFT code, r²SCAN single point with band energies (8 atoms, 108 k-points, bands at 4 k-points): 6 s on 4 vCPUs (AMD EPYC).", "Our DFT code, r²SCAN DFPT Γ-point phonons, permittivity and Born charges with their ground state (8 atoms, 54 k-points, further k-points of its own for the field's response): 38 s on 4 vCPUs (AMD EPYC).", "pydefect, finite-size charge corrections, 19 runs: 2 to 3 s each on 4 vCPUs (AMD EPYC), summing to 45 s.", "Its runs, timed or not, include those on the perfect crystal, and any on an element, but not those behind its hull of competing phases."]}}